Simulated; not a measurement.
{"material": "amorphous Al₆₃Si₃₇ oxynitride with 50% N", "nominal_atomic_percent": {"Al": 26.83, "N": 28.71, "O": 28.71, "Si": 15.76}, "how_its_cells_were_made": "The learned potential PET-MAD-S 1.6 cooled 6 melts of about 101 atoms (starting temperature 3700 to 4000 K) at 82 to 89 K/ps, with its pressure corrected to DFT's, to 45% of their starting temperature, and then to 300 K in a few ps. VASP, in r²SCAN+rVV10 without spin, then relaxed each glass's atoms and volume at 0 K. Springs kept the hot anions from pairing. So fast a quench leaves more disorder than a real glass has, and the composition may really crystallise or unmix.", "cell": "Number 3 of 6. One cell's values scatter about the glass's.", "atoms_in_the_cell": {"Al": 27, "N": 29, "O": 29, "Si": 16}, "structure": {"method": "A learned potential's quench, last relaxed in r²SCAN+rVV10 by our DFT code.", "cubic_cell_side_angstrom": 10.386, "positions_angstrom": {"Al": [[9.34, 9.95, 4.74], [6.52, 5.5, 4.83], [8.59, 5.07, 6.88], [8.08, 8.07, 6.36], [9.51, 2.54, 5.45], [6.98, 8.2, 3.5], [10.26, 0.27, 1.62], [5.33, 2.92, 10.25], [2.94, 1.82, 8.22], [3.29, 6.6, 6.11], [9.09, 9.56, 9.14], [10.18, 2.85, 2.89], [3.71, 4.38, 7.09], [9.37, 4.72, 0.55], [1.7, 0.08, 4.48], [2.5, 3.12, 4.86], [5.99, 10.25, 5.07], [9.5, 7.73, 1.38], [0.99, 8.68, 6.76], [0.87, 4.94, 5.47], [3.57, 4.57, 9.85], [4.29, 1.64, 3.53], [10.26, 2.04, 9.94], [2.54, 7.21, 1.06], [6.33, 5.0, 2.06], [3.34, 7.39, 8.67], [5.7, 2.62, 6.37]], "N": [[3.67, 8.24, 2.03], [7.01, 9.85, 8.83], [2.23, 7.54, 7.2], [2.64, 4.78, 5.7], [8.17, 6.31, 5.47], [7.73, 4.22, 1.15], [1.31, 0.74, 0.32], [8.74, 7.75, 3.01], [6.87, 1.99, 10.13], [9.87, 8.37, 5.65], [7.57, 9.37, 4.92], [7.49, 5.56, 8.32], [5.85, 1.72, 4.7], [5.81, 4.48, 6.28], [0.41, 9.67, 8.34], [0.63, 3.23, 4.59], [0.41, 6.16, 4.23], [4.77, 8.58, 8.99], [9.41, 1.96, 1.29], [3.87, 0.82, 1.9], [4.75, 4.24, 1.19], [0.15, 0.27, 3.43], [4.37, 6.11, 7.62], [5.24, 9.35, 3.59], [10.32, 3.85, 9.68], [2.55, 5.57, 2.34], [3.54, 2.46, 9.91], [1.07, 2.22, 7.8], [9.14, 1.07, 8.77]], "O": [[2.14, 8.45, 10.07], [0.07, 4.92, 7.12], [9.45, 9.33, 0.58], [8.44, 3.49, 6.33], [2.52, 8.95, 4.37], [6.95, 7.52, 10.28], [3.17, 6.24, 10.1], [5.09, 10.1, 6.55], [5.18, 4.2, 8.95], [2.22, 2.93, 1.75], [8.61, 2.44, 3.91], [6.33, 6.47, 3.21], [5.95, 9.58, 1.04], [1.25, 0.03, 6.2], [9.41, 0.9, 6.1], [8.76, 7.92, 8.31], [6.45, 7.91, 6.94], [6.77, 1.9, 2.27], [3.94, 2.59, 6.93], [9.17, 6.46, 0.08], [4.24, 7.03, 4.71], [6.67, 1.76, 7.47], [6.6, 4.11, 3.67], [3.85, 3.41, 3.61], [10.32, 4.56, 2.11], [2.88, 1.39, 4.57], [2.4, 4.34, 8.44], [0.75, 7.11, 1.66], [2.91, 0.15, 8.6]], "Si": [[0.94, 5.79, 2.68], [3.82, 8.24, 3.75], [6.99, 2.53, 3.73], [9.44, 7.12, 4.47], [7.76, 2.51, 1.07], [1.73, 9.87, 9.45], [4.61, 9.66, 1.97], [5.86, 5.3, 7.81], [5.68, 9.13, 7.67], [0.81, 3.89, 8.27], [2.77, 1.64, 0.84], [6.08, 8.89, 9.98], [7.4, 1.2, 8.75], [3.36, 4.13, 2.21], [8.03, 6.81, 9.28], [0.15, 0.78, 7.4]]}}, "density": {"method": "The volume that VASP's r²SCAN+rVV10 gave after the learned potential's quench.", "known_error": "It was 4% from the measured density (root mean square) in 45 oxide glasses and dense films.", "g_per_cm3": 3.04}, "thermal_conductivity": {"method": "Calculated by the harmonic theory of Allen and Feldman, in r²SCAN+rVV10 without spin, by our plane-wave PAW DFT code. That relaxed the cell's atoms again at its volume, to 0.003 eV/Å, and found its force constants by perturbation theory, at 500 eV and Γ. They were interpolated to 4×4×4 wavevectors, with the long-ranged forces of the Born charges. A mode's diffusivity sums its couplings to the others by the heat flux, and we gave that sum's delta function a Gaussian's standard deviation of 1.6 meV, which is four spacings of the lower half of the modes. The modes have Bose–Einstein statistics, and the structure is frozen at every temperature. Anharmonicity, the long free paths of sound waves, any electrons' heat and a film's interfaces are left out.", "known_error": "It usually reads low, and it failed its check on films. For about 55 bulk oxide glasses at room temperature, it gave a median 0.8 of the measured value, and 0.65 to 1.1 for eight in ten. About a quarter of those were measured as diffusivities, which we multiplied by our own heat capacities. For 19 oxide and nitride films the median was 0.8 too, but that range was 0.5 to 1.6, and it predicted the changes between one laboratory's films no better than assuming none. In–Zn and In–Ga–Zn oxides read 0.45 to 0.75, and no oxide of Hf or Zr could be checked. Other temperatures are nearly unchecked, and the cold values can be much lower still, as Si₃N₄'s was at 100 K.", "cautions": ["Some of these results are doubtful; see the notes after them."], "at_300_k_w_per_m_k": 1.36, "along_x_y_and_z_at_300_k_w_per_m_k": [1.28, 1.37, 1.44], "by_temperature_w_per_m_k": {"100 K": 0.51, "150 K": 0.817, "200 K": 1.05, "250 K": 1.23, "300 K": 1.36, "400 K": 1.53, "500 K": 1.63, "600 K": 1.7}, "notes_on_the_results": {"cautions": ["In this cell, halving or doubling the Gaussian changes the value at 100 K by 12%."]}}, "dielectric_response": {"method": "Perturbation theory in r²SCAN+rVV10 by our DFT code, on a shifted 2×2×2 mesh, with the ions' part from the harmonic modes at Γ. One soft mode can dominate that part in a cell.", "known_error": "These weren't themselves checked against measurements. In 356 oxide cells both constants were a median 2% above those of a method in VASP, whose static constant erred by about 25% against measured oxides. That one was 1.6 to 1.8 times too high for five of nine films with much La or Zr, and only 0.4 to 0.6 of the four highest measured constants, those of Nb₂O₅, SrTa₂O₆, LaLuO₃ and a bismuth borate.", "electronic_dielectric_constant": 3.44, "static_dielectric_constant": 9.1, "mean_born_charges_e": {"Al": 2.76, "N": -2.31, "O": -1.98, "Si": 3.12}}, "run_times": ["r²SCAN+rVV10 relaxation, perturbation theory with a field and Allen–Feldman sums in our DFT code (101 atoms): 375 s on 16 vCPUs (AMD EPYC)."]}